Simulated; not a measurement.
{"material": "amorphous Si₂Ta₂O₉ on monolayer MoS₂", "family": "amorphous insulators on monolayer channels", "design": {"channel": "MoS2", "host": "Si", "guest": "Ta", "share": 0.5, "nitrogen": 0}, "what": "one periodic stack of amorphous Si₂Ta₂O₉ and monolayer MoS₂, with two interfaces", "formula": "Mo12Ta18H8O85S24Si18", "method": "A stack is periodic, with one perfect trigonal prismatic sheet of 12 formula units between the two faces of a film of the insulator. The film was melted and quenched alone by the learned potential PET-MAD, with every mass set to 25 u, and four hydrogens on each face, which extra anions balance (two H₂O in an oxide). Restraints kept it within 21 Å, the anions apart, and each hydrogen on an anion near its face. That potential, with D3's dispersion, laid the sheet on the film and set the stack's height. Then r²SCAN+rVV10 relaxed its atoms for up to about eight steps at Γ, and r²SCAN at one other k-point lined up the sheet and the film's middle by the potentials at their atoms. The insulator's edges are medians over 6 cells of the glass alone, which PET-MAD quenched and r²SCAN relaxed. They are from PBE0 with 1/ε∞ of exact exchange, in one snapshot of PET-MAD's zero-point and 300 K vibrations. The sheet is cut from the 2H crystal, as r²SCAN+rVV10 relaxes that. Its edges are the free sheet's in HSE06, each moved as spin–orbit coupling moves r²SCAN's. The code is our DFT code, but for the crystal, the spin–orbit shifts and the glass's ε∞, which are VASP's.", "check_against_measurements": {"summary": "This method failed its check, against 20 barriers for holes by photoemission on MoS₂ and WS₂ of one or more layers. A change of insulator was 1.31 eV off (root mean square), where 0.5 was allowed and predicting no change gives 1.28. The values were 1.0 eV off, and the worst, one each of TiO₂ and ZnO, 2.5 eV. Three changes of channel on silica were 0.95 eV off, against 0.57. Six conduction edges by internal photoemission were from 0.4 eV too low to 1.4 eV too high. These figures are from before hydrogen was tethered to the anions in the melt. The channel's gap, which the barrier for electrons subtracts, is unchecked, as are the density, the permittivity and the bonds.", "properties": {}}, "caveats": ["The barriers rest on the dipoles of the film's faces, which the potential and the assumed amount of hydrogen set, and the standard errors leave that out. The potential feels no long-range field, and nothing keeps a film unpolarised. So a stack's barriers are for the film's middle, between faces whose own can differ by 2 eV. An insulator that is grown on a sheet may meet it quite differently, and its screening of the sheet's gap isn't included.", "A stack has a gap if r²SCAN gives it over 0.3 eV at its one k-point. The others are averaged in, and the mean is unsound if they are the majority.", "By our own rule, a cell is partly crystallised if its cations' strongest Bragg peak is over half a perfect crystal's. Glassy ones have 0.15 to 0.4 of it, and some lie between.", "The hybrid's gaps of these glasses can miss those of real films by about 2 eV either way. Silica's is 9.9 eV against a measured 8.9 (Afanas'ev and Stesmans, 2000).", "The quick quench leaves defects in some films, such as molecules of water, or silicon with under four anions."], "against_photoemission": "This very pair wasn't compared. In the check's SiO₂ on monolayer MoS₂, the insulator's conduction edge over the channel's valence edge is 1.41 eV above one group's measured value. In the check's SiO₂ on multilayer MoS₂, the insulator's conduction edge over the channel's valence edge is 0.97 eV above one group's measured value. This design may miss by another amount.", "this_stack": {"electron_barrier_ev": 0.924, "hole_barrier_ev": 3.745, "r2scan_gap_at_one_k_point_ev": 1.73}, "mean_of_all_stacks": {"electron_barrier_ev": 1.245, "hole_barrier_ev": 3.424, "percent_with_a_gap": 100.0}, "partly_crystallised": false, "strongest_bragg_peak_of_the_cations": 0.217, "closest_pair_across_without_hydrogen": {"atoms": "S–O", "angstrom": 3.09}, "hydrogens_on_no_anion": 0, "oxygens_with_two_or_more_hydrogens": 0, "silicons_with_under_four_anions": 0, "quench_ps": 13.8, "structure_from_learned_potential": {"lattice_angstrom": [[11.0, 0.0, 0.0], [-5.5, 9.526, 0.0], [0.0, 0.0, 26.384]], "sites_fractional": [["Mo", 0.1721, 0.6759, 0.0561], ["S", 0.8384, 0.3404, 0.9971], ["S", 0.8374, 0.3415, 0.1149], ["Mo", 0.3379, 0.007, 0.0557], ["S", 0.0059, 0.6749, 0.9966], ["S", 0.006, 0.6753, 0.1145], ["Mo", 0.1709, 0.1733, 0.0563], ["S", 0.8371, 0.8414, 0.9972], ["S", 0.8383, 0.8424, 0.1144], ["Mo", 0.3382, 0.5082, 0.0565], ["S", 0.005, 0.1758, 0.9976], ["S", 0.0045, 0.1744, 0.1154], ["Mo", 0.504, 0.8418, 0.0557], ["S", 0.1711, 0.5091, 0.9981], ["S", 0.1717, 0.5092, 0.1153], ["Mo", 0.505, 0.3399, 0.056], ["S", 0.1714, 0.008, 0.9967], ["S", 0.1714, 0.006, 0.1142], ["Mo", 0.6707, 0.6745, 0.056], ["S", 0.3383, 0.3406, 0.9977], ["S", 0.3383, 0.3408, 0.1152], ["Mo", 0.8375, 0.009, 0.056], ["S", 0.504, 0.6741, 0.9971], ["S", 0.5046, 0.676, 0.1148], ["Mo", 0.6708, 0.174, 0.056], ["S", 0.3374, 0.8411, 0.9967], ["S", 0.3381, 0.842, 0.1151], ["Mo", 0.8395, 0.5083, 0.0555], ["S", 0.5047, 0.174, 0.997], ["S", 0.5042, 0.1735, 0.1149], ["Mo", 0.0052, 0.8408, 0.0555], ["S", 0.6714, 0.5079, 0.997], ["S", 0.6722, 0.5076, 0.1142], ["Mo", 0.0046, 0.3413, 0.0566], ["S", 0.6714, 0.0085, 0.9968], ["S", 0.6707, 0.0085, 0.115], ["O", 0.7434, 0.3205, 0.6619], ["O", 0.1136, 0.7457, 0.5546], ["O", 0.4684, 0.7002, 0.4251], ["Ta", 0.268, 0.3001, 0.3347], ["O", 0.2603, 0.6424, 0.5873], ["O", 0.7265, 0.8254, 0.4738], ["Ta", 0.5624, 0.6476, 0.4757], ["Si", 0.0588, 0.4229, 0.3575], ["Si", 0.2356, 0.1748, 0.6875], ["O", 0.8171, 0.3975, 0.5613], ["O", 0.3484, 0.3651, 0.2642], ["Si", 0.9959, 0.9419, 0.856], ["O", 0.6039, 0.6021, 0.2142], ["O", 0.5836, 0.038, 0.4598], ["O", 0.1253, 0.3506, 0.6011], ["Ta", 0.2496, 0.9642, 0.79], ["O", 0.9596, 0.7945, 0.8813], ["Ta", 0.7948, 0.1687, 0.8088], ["Si", 0.75, 0.2747, 0.3447], ["Ta", 0.532, 0.3234, 0.421], ["O", 0.4049, 0.1345, 0.4426], ["O", 0.0838, 0.43, 0.6945], ["O", 0.1175, 0.3396, 0.3244], ["O", 0.3605, 0.8586, 0.3939], ["O", 0.3925, 0.2088, 0.6776], ["O", 0.1887, 0.4408, 0.7851], ["O", 0.5029, 0.8475, 0.8894], ["O", 0.7718, 0.5479, 0.8126], ["O", 0.9001, 0.4347, 0.7595], ["O", 0.414, 0.4623, 0.5951], ["Ta", 0.5471, 0.2122, 0.7155], ["O", 0.1576, 0.0438, 0.7287], ["O", 0.1507, 0.0937, 0.2179], ["O", 0.1638, 0.0141, 0.8399], ["O", 0.3515, 0.9112, 0.6052], ["O", 0.2332, 0.3079, 0.7109], ["O", 0.2139, 0.2712, 0.4082], ["Ta", 0.3752, 0.9475, 0.4534], ["Ta", 0.4768, 0.5581, 0.267], ["O", 0.5191, 0.8267, 0.3215], ["O", 0.9189, 0.9154, 0.7989], ["O", 0.6658, 0.2196, 0.2935], ["Ta", 0.3814, 0.7, 0.3656], ["O", 0.6374, 0.5873, 0.5324], ["O", 0.4202, 0.1213, 0.7697], ["O", 0.5994, 0.9226, 0.6148], ["Si", 0.5836, 0.5311, 0.5882], ["Si", 0.7451, 0.1402, 0.4429], ["O", 0.1991, 0.9058, 0.2681], ["O", 0.8603, 0.0901, 0.4551], ["O", 0.3689, 0.8455, 0.5139], ["O", 0.6566, 0.674, 0.6244], ["Si", 0.8071, 0.4156, 0.4993], ["O", 0.2688, 0.6339, 0.8634], ["O", 0.6604, 0.6563, 0.3052], ["O", 0.9174, 0.1865, 0.75], ["O", 0.5909, 0.1567, 0.5879], ["O", 0.9449, 0.814, 0.514], ["O", 0.8212, 0.2895, 0.474], ["O", 0.8753, 0.172, 0.6482], ["O", 0.9331, 0.5755, 0.4853], ["O", 0.5799, 0.6059, 0.771], ["O", 0.6837, 0.3467, 0.3826], ["O", 0.3903, 0.5372, 0.3383], ["O", 0.3664, 0.5824, 0.7132], ["O", 0.8896, 0.9289, 0.682], ["Si", 0.6946, 0.3215, 0.6027], ["O", 0.9895, 0.5179, 0.8513], ["O", 0.964, 0.2563, 0.8489], ["O", 0.6196, 0.4054, 0.7342], ["O", 0.0957, 0.8103, 0.7571], ["O", 0.0338, 0.3556, 0.4147], ["O", 0.9552, 0.8985, 0.2762], ["O", 0.8515, 0.9503, 0.5836], ["O", 0.7486, 0.1552, 0.3817], ["O", 0.1944, 0.3788, 0.8995], ["Ta", 0.0033, 0.1563, 0.6061], ["O", 0.6146, 0.8052, 0.7059], ["O", 0.52, 0.4875, 0.4382], ["Ta", 0.9004, 0.9565, 0.504], ["Si", 0.5142, 0.0098, 0.6198], ["Ta", 0.2786, 0.4928, 0.5621], ["O", 0.3263, 0.8739, 0.8244], ["Si", 0.2737, 0.7866, 0.5644], ["Si", 0.2183, 0.4419, 0.7246], ["Ta", 0.7149, 0.8569, 0.6426], ["O", 0.1784, 0.1118, 0.3162], ["O", 0.4605, 0.7552, 0.7909], ["Si", 0.5293, 0.8551, 0.2586], ["Si", 0.039, 0.7411, 0.5007], ["O", 0.4307, 0.6351, 0.5219], ["Ta", 0.7746, 0.7653, 0.2518], ["O", 0.6848, 0.8743, 0.2408], ["O", 0.9119, 0.3984, 0.3354], ["O", 0.4172, 0.683, 0.2441], ["O", 0.8197, 0.6806, 0.7272], ["O", 0.1401, 0.1231, 0.6362], ["Ta", 0.888, 0.3031, 0.7062], ["Ta", 0.1207, 0.4479, 0.8491], ["O", 0.0584, 0.0517, 0.4628], ["Si", 0.8487, 0.4541, 0.8164], ["Si", 0.1247, 0.9997, 0.2689], ["Si", 0.5059, 0.6887, 0.7458], ["Si", 0.397, 0.7785, 0.8431], ["Si", 0.6934, 0.5561, 0.7612], ["O", 0.6521, 0.3793, 0.4824], ["O", 0.9993, 0.1575, 0.534], ["Ta", 0.9598, 0.869, 0.7363], ["O", 0.4383, 0.3153, 0.3594], ["O", 0.6165, 0.4128, 0.6076], ["O", 0.694, 0.1852, 0.7462], ["O", 0.7044, 0.998, 0.8326], ["O", 0.9657, 0.0381, 0.8923], ["Ta", 0.0801, 0.244, 0.4559], ["O", 0.1801, 0.5879, 0.3606], ["O", 0.5119, 0.0489, 0.678], ["O", 0.8674, 0.6895, 0.212], ["O", 0.495, 0.9714, 0.2445], ["O", 0.2019, 0.3928, 0.5013], ["O", 0.1659, 0.8407, 0.4623], ["O", 0.7401, 0.2974, 0.8377], ["H", 0.2975, 0.9409, 0.2592], ["H", 0.2211, 0.1916, 0.2217], ["H", 0.8051, 0.6065, 0.1931], ["H", 0.603, 0.1262, 0.2776], ["H", 0.8662, 0.7305, 0.8928], ["H", 0.9708, 0.1248, 0.8799], ["H", 0.2797, 0.4419, 0.9172], ["H", 0.5979, 0.9144, 0.8763]]}, "structure_after_r2scan": {"lattice_angstrom": [[11.0, 0.0, 0.0], [-5.5, 9.526, 0.0], [0.0, 0.0, 26.384]], "sites_fractional": [["Mo", 0.1896, 0.6973, 0.0536], ["S", 0.8566, 0.363, 0.9939], ["S", 0.8552, 0.3628, 0.1126], ["Mo", 0.3557, 0.0295, 0.0529], ["S", 0.0229, 0.6965, 0.9941], ["S", 0.0232, 0.6965, 0.1125], ["Mo", 0.1883, 0.1957, 0.0535], ["S", 0.8538, 0.8616, 0.9947], ["S", 0.8552, 0.8637, 0.1126], ["Mo", 0.3559, 0.5302, 0.0539], ["S", 0.0218, 0.1967, 0.9947], ["S", 0.022, 0.196, 0.1129], ["Mo", 0.5221, 0.8632, 0.053], ["S", 0.1888, 0.5307, 0.9949], ["S", 0.1891, 0.5303, 0.113], ["Mo", 0.5226, 0.3622, 0.0534], ["S", 0.1882, 0.0293, 0.9939], ["S", 0.1897, 0.0289, 0.1121], ["Mo", 0.688, 0.6958, 0.0538], ["S", 0.3562, 0.363, 0.995], ["S", 0.3557, 0.3624, 0.1129], ["Mo", 0.8552, 0.0301, 0.0534], ["S", 0.5219, 0.6957, 0.9942], ["S", 0.5221, 0.6976, 0.1128], ["Mo", 0.689, 0.1963, 0.0531], ["S", 0.3551, 0.8628, 0.9939], ["S", 0.3563, 0.8639, 0.1127], ["Mo", 0.8566, 0.5297, 0.0531], ["S", 0.5226, 0.1963, 0.9938], ["S", 0.5222, 0.1955, 0.1125], ["Mo", 0.0221, 0.8626, 0.0534], ["S", 0.6892, 0.5298, 0.9942], ["S", 0.6895, 0.5284, 0.112], ["Mo", 0.0223, 0.363, 0.0538], ["S", 0.6892, 0.0298, 0.9938], ["S", 0.6883, 0.0299, 0.1125], ["O", 0.7411, 0.3139, 0.6621], ["O", 0.103, 0.7323, 0.5569], ["O", 0.4527, 0.6852, 0.4264], ["Ta", 0.2614, 0.2912, 0.3345], ["O", 0.2553, 0.636, 0.5897], ["O", 0.7198, 0.8109, 0.4702], ["Ta", 0.554, 0.6365, 0.4752], ["Si", 0.0454, 0.4045, 0.3613], ["Si", 0.2453, 0.1805, 0.6886], ["O", 0.8031, 0.3876, 0.5615], ["O", 0.3358, 0.3522, 0.2648], ["Si", 0.9923, 0.9371, 0.854], ["O", 0.5954, 0.5944, 0.2148], ["O", 0.5707, 0.0339, 0.4636], ["O", 0.1088, 0.3392, 0.5974], ["Ta", 0.2478, 0.9622, 0.7868], ["O", 0.9427, 0.7884, 0.8802], ["Ta", 0.8021, 0.1712, 0.8087], ["Si", 0.7374, 0.2467, 0.3489], ["Ta", 0.5153, 0.3067, 0.422], ["O", 0.3833, 0.1208, 0.4444], ["O", 0.0888, 0.4251, 0.693], ["O", 0.1047, 0.3227, 0.3277], ["O", 0.3504, 0.848, 0.396], ["O", 0.4004, 0.2102, 0.6781], ["O", 0.1944, 0.4456, 0.785], ["O", 0.5015, 0.8666, 0.8881], ["O", 0.7844, 0.553, 0.809], ["O", 0.9056, 0.4295, 0.7577], ["O", 0.4057, 0.4559, 0.5971], ["Ta", 0.5505, 0.2104, 0.7182], ["O", 0.1628, 0.0481, 0.7287], ["O", 0.1096, 0.0655, 0.2211], ["O", 0.1604, 0.0035, 0.8379], ["O", 0.3389, 0.9037, 0.6081], ["O", 0.2471, 0.3151, 0.7125], ["O", 0.219, 0.2691, 0.4111], ["Ta", 0.3625, 0.9371, 0.4552], ["Ta", 0.4651, 0.5467, 0.2663], ["O", 0.5027, 0.8117, 0.3227], ["O", 0.9192, 0.9107, 0.7959], ["O", 0.6594, 0.1904, 0.2969], ["Ta", 0.3662, 0.6854, 0.3671], ["O", 0.6273, 0.5783, 0.5331], ["O", 0.4236, 0.1244, 0.7723], ["O", 0.5902, 0.9228, 0.616], ["Si", 0.5764, 0.53, 0.5899], ["Si", 0.7343, 0.1334, 0.4486], ["O", 0.1817, 0.8925, 0.2715], ["O", 0.8452, 0.0907, 0.4725], ["O", 0.3591, 0.8384, 0.5165], ["O", 0.6484, 0.6782, 0.6233], ["Si", 0.7902, 0.4094, 0.5002], ["O", 0.277, 0.6366, 0.8648], ["O", 0.6431, 0.6384, 0.3062], ["O", 0.9215, 0.1821, 0.7492], ["O", 0.5726, 0.1541, 0.5912], ["O", 0.9392, 0.8073, 0.5173], ["O", 0.8094, 0.2915, 0.4719], ["O", 0.8753, 0.1623, 0.6479], ["O", 0.9173, 0.5687, 0.4868], ["O", 0.5831, 0.6046, 0.7695], ["O", 0.6618, 0.3115, 0.3861], ["O", 0.375, 0.5248, 0.3381], ["O", 0.3711, 0.5893, 0.7132], ["O", 0.8962, 0.931, 0.676], ["Si", 0.685, 0.3184, 0.6047], ["O", 0.9982, 0.5209, 0.8492], ["O", 0.971, 0.2601, 0.8477], ["O", 0.6245, 0.4042, 0.7346], ["O", 0.0946, 0.8104, 0.7517], ["O", 0.0207, 0.3326, 0.4178], ["O", 0.9367, 0.8796, 0.2855], ["O", 0.8381, 0.954, 0.5803], ["O", 0.7448, 0.1331, 0.387], ["O", 0.2052, 0.375, 0.8963], ["Ta", 0.0074, 0.145, 0.605], ["O", 0.6221, 0.8124, 0.7074], ["O", 0.515, 0.4801, 0.4368], ["Ta", 0.8917, 0.9448, 0.5018], ["Si", 0.5018, 0.0061, 0.6227], ["Ta", 0.2726, 0.4873, 0.5626], ["O", 0.3196, 0.8638, 0.8187], ["Si", 0.2648, 0.7784, 0.567], ["Si", 0.2247, 0.4456, 0.7248], ["Ta", 0.7118, 0.8625, 0.6421], ["O", 0.1685, 0.1016, 0.3181], ["O", 0.4703, 0.7567, 0.7928], ["Si", 0.5172, 0.8427, 0.2599], ["Si", 0.0285, 0.7308, 0.5032], ["O", 0.4233, 0.6269, 0.5226], ["Ta", 0.7621, 0.7538, 0.2543], ["O", 0.674, 0.8641, 0.2437], ["O", 0.8965, 0.3778, 0.3406], ["O", 0.4064, 0.6726, 0.2438], ["O", 0.8179, 0.6812, 0.723], ["O", 0.1514, 0.1303, 0.637], ["Ta", 0.8917, 0.2951, 0.7041], ["Ta", 0.1302, 0.4513, 0.8499], ["O", 0.0265, 0.0287, 0.4514], ["Si", 0.8581, 0.4568, 0.8141], ["Si", 0.1032, 0.9823, 0.273], ["Si", 0.5118, 0.6919, 0.7463], ["Si", 0.3991, 0.7819, 0.8425], ["Si", 0.6991, 0.558, 0.7596], ["O", 0.6327, 0.3679, 0.4845], ["O", 0.0425, 0.1348, 0.534], ["Ta", 0.9605, 0.8684, 0.7327], ["O", 0.433, 0.3074, 0.3587], ["O", 0.6175, 0.4191, 0.6115], ["O", 0.6992, 0.1806, 0.7449], ["O", 0.7111, 0.0011, 0.8329], ["O", 0.9703, 0.04, 0.8895], ["Ta", 0.0809, 0.232, 0.4575], ["O", 0.1642, 0.5701, 0.3653], ["O", 0.503, 0.0404, 0.6817], ["O", 0.8653, 0.698, 0.2111], ["O", 0.4833, 0.96, 0.2466], ["O", 0.1954, 0.3878, 0.5016], ["O", 0.1542, 0.8284, 0.4645], ["O", 0.7463, 0.3007, 0.8359], ["H", 0.2779, 0.9274, 0.2602], ["H", 0.1833, 0.1621, 0.2185], ["H", 0.8098, 0.6194, 0.189], ["H", 0.5892, 0.1003, 0.2797], ["H", 0.9031, 0.7751, 0.9139], ["H", 0.9833, 0.1307, 0.8785], ["H", 0.2839, 0.4247, 0.9189], ["H", 0.598, 0.9301, 0.8759]]}, "definitions": "The barrier for holes is the channel's valence edge less the insulator's, and that for electrons is the insulator's conduction edge less the channel's. By our own rule, the glass's valence edge passes over one filled level for every 20 anions, which in oxides usually puts it 0.2 to 0.7 eV under the highest, and with nitrogen can put it further. Its conduction edge passes over up to as many empty levels that are spread over fewer than ten atoms.", "run_times": ["r²SCAN and HSE06 on the channel in our DFT code, 2 runs (3 to 12 atoms): 8 to 30 s each on 16 vCPUs (AMD EPYC, Intel Xeon).", "melt, quench and vibrations of the glass with PET-MAD, 6 runs (104 atoms): 1,718 to 2,191 s each on 4 vCPUs (AMD EPYC).", "r²SCAN relaxation of the glass in our DFT code, 6 runs (104 atoms): 182 to 539 s each on 16 vCPUs (AMD EPYC, Intel Xeon).", "levels of the glass in our DFT code, once with HSE06 and twice with dielectric-dependent PBE0, 6 runs (104 atoms): 229 to 577 s each on 16 vCPUs (AMD EPYC, Intel Xeon).", "melt and quench of the film with PET-MAD, 16 runs (129 atoms): 818 to 2,150 s each on 4 vCPUs (AMD EPYC, Intel Xeon).", "relaxation of the sheet on the film with PET-MAD and D3, 16 runs (165 atoms): 249 to 779 s each on 4 vCPUs (AMD EPYC, Intel Xeon).", "r²SCAN+rVV10 relaxation of the stack in our DFT code, 16 runs (165 atoms): 58 to 163 s each on 16 vCPUs (AMD EPYC, Intel Xeon)."]}